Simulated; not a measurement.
{"formula": "LiInS2", "space_group": "Pna2_1", "property": "the gap in a hybrid whose exact exchange follows the crystal's screening at every distance", "method": {"name": "a range-separated dielectric-dependent hybrid, starting from the crystal as relaxed in r²SCAN", "program": "dft", "run_in": "DD-RSH-CAM with spin–orbit coupling", "in_general": "DD-RSH-CAM (Chen et al., 2018, Phys. Rev. Materials 2, 073803) has full exact exchange at short range, and at long range a share 1/ε∞, by r²SCAN. Elements beyond Ni bring spin–orbit coupling, except beside some lanthanides. Zero-point motion is omitted. On 37 semiconductors without O or Cu, at measured cells, its mean error was 0.16 eV, and plain HSE06's 0.22. Many oxides' gaps are 0.5 to 1 eV too wide. The DFT code gives the permittivity, the screening and the levels. Our own scripts fit the range, and find the band edges, taking levels between the k-mesh's points from a like hybrid of shorter range."}, "notes": ["The DFT code calculated the crystal as relaxed in r²SCAN, with no atom moved, and made its orbitals self-consistent in the dielectric-dependent hybrid DD-RSH-CAM. Here its share of exact exchange falls from 100% at short range to 21.8% at long range, and the rest is PBE's. The share is half way down when two electrons are 0.40 Å apart."], "values": {"band_gap_by_DD-RSH-CAM_in_eV": 4.09, "excess_of_the_least_direct_gap_over_the_band_gap_by_DD-RSH-CAM_in_eV": 0, "electronic_permittivity_by_r²SCAN": 4.58, "inverse_range_of_the_screening_in_Å⁻¹": 1.19}, "structure": {"cell": {"a": 6.934, "b": 8.095, "c": 6.527}, "sites": [["Li", "4a", 0.0852, 0.1242, 0], ["In", "4a", 0.0812, 0.6256, 0.0019], ["S", "4a", 0.081, 0.6279, 0.3818], ["S", "4a", 0.083, 0.1231, 0.3751]], "relaxed_in": "r²SCAN", "starting_structure": "a measured one from the Crystallography Open Database"}, "notes_on_the_results": {"notes": ["The share at long range is the inverse of the electronic permittivity, which by perturbation theory in r²SCAN is 4.58, the mean of the principal values 4.47, 4.62 and 4.65.", "The inverse range, μ = 1.19 Å⁻¹, is fitted to the screening, as calculated at 1544 wavevectors in the random-phase approximation on r²SCAN's bands.", "Band gap in DD-RSH-CAM, with spin–orbit coupling: 4.09 eV, direct, at Γ. Without the coupling the band gap is 4.12 eV. The change that the coupling makes was found on a coarser k-mesh."]}, "run_times": {"this_calculation": ["r²SCAN DFPT permittivity and Born charges with their ground state (16 atoms, 48 k-points, further k-points of its own for the field's response): 1.8 min on 4 vCPUs (Intel Xeon 6975P-C).", "RPA@r²SCAN dielectric matrix at one q-point with its ground state (16 atoms, 2 k-points, 1,528 empty bands, 150 eV screening cutoff): 39 s on 16 vCPUs (AMD EPYC).", "DD-RSH-CAM single point, 2 runs (16 atoms): 25 s (12 k-points) and 67 s (36 k-points) on 16 vCPUs (AMD EPYC).", "DD-RSH-CAM's screened stand-in single point with band energies, 2 runs (16 atoms, bands at 4 k-points): 46 s (12 k-points) and 1.7 min (36 k-points) on 16 vCPUs (AMD EPYC).", "r²SCAN+SOC single point with band energies (16 atoms, 3×3×3 k-mesh, with a search for the band edges over many further k-points): 12 s on 16 vCPUs (AMD EPYC).", "DD-RSH-CAM+SOC single point (16 atoms, 12 k-points): 4.0 min on 16 vCPUs (AMD EPYC).", "Together these used 2.5 vCPU-hours."]}}